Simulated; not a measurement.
{"formula": "Y2ScRu5B2", "space_group": "P4/mbm", "property": "optical response and colour of a metal", "method": {"name": "r²SCAN", "program": "dft", "known_error": "In our tests on 21 metals, its reflectance near 633 nm missed the measured one by 4 percentage points in the median, but by 19 to 28 in copper, TiN and AuAl₂, and in an earlier test by 38 in VN."}, "notes": ["The spectrum is that of independent particles, without local fields or spin–orbit coupling. The free electrons' damping isn't calculated, but taken as 0.1 eV. The transitions between bands are smeared by 0.1 eV, and their lifetimes, which would smooth peaks and dips, are left out.", "A reflectance is a flat surface's at normal incidence, and the colour is that of its mirror reflection in daylight. They and ε are means over polarisations. The film is free-standing and has that mean ε, and the sunlight is AM1.5G. The sphere is far smaller than the wavelength, and a value for a range is a mean over photon energy. The dip is the lowest clear local minimum from 390 to 750 nm, and its place is only rough.", "The lowest plasmon is taken as the first energy at which ε₁ rises through zero with an ε₂ under 2, or under 5 if that zero is sharp. The strongest peak of energy loss can lie far higher. Over 8 eV ε₁ often grazes zero, so the plasmon can be many eV wide, and another zero could have counted. Its energy hasn't been tested against measurement."], "values": {"unscreened_plasma_energy_of_free_electrons_eV": 3.72, "least_unscreened_plasma_energy_over_polarisations_eV": 2.67, "polarisation_of_plasmon_and_onset": "along c", "lowest_plasmon_eV": 12.92, "interband_onset_eV": null, "reflectance_percent": {"450 nm": 42, "550 nm": 40, "633 nm": 54, "650 nm": 57}, "permittivity_at_633_nm": {"ε1": -3.2, "ε2": 12}, "dip_in_reflectance": {"wavelength_nm": 500, "reflectance_percent": 38}, "interband_ε2": {"0.5 eV": 133, "0.75 eV": 66, "1 eV": 35, "1.25 eV": 22, "1.5 eV": 18, "2 eV": 11, "3 eV": 16, "5 eV": 11}, "plasmonic_quality_−ε1/ε2_at_633_nm": 0.28, "colour_CIELAB": {"L*": 71, "a*": 10, "b*": 1, "C*": 10}, "sunlight_absorbed_by_an_opaque_piece_percent": 39, "daylight_through_a_10_nm_film_percent": 38, "width_of_hyperbolic_range_eV": 0.0, "absorption_of_a_small_sphere_in_water_um2_per_um3": {"400 to 700 nm": 17, "700 to 1350 nm": 5.4}, "mean_interband_ε2_from_800_to_2500_nm": 47}, "structure": {"cell": {"a": 9.687, "c": 3.128}, "sites": [["Y", "4g", 0.1757, 0.6757, 0], ["Sc", "2a", 0, 0, 0], ["Ru", "2c", 0, 0.5, 0.5], ["Ru", "8j", 0.0704, 0.2232, 0.5], ["B", "4g", 0.3779, 0.8779, 0]], "relaxed_in": "r²SCAN", "starting_structure": "a calculated one from the Alexandria database"}, "ground_state": {"method": "r²SCAN", "program": "dft", "energy_above_hull_meV_per_atom": 66, "magnetic_order": "none"}, "notes_on_the_results": {"notes": ["The free electrons' plasma energy is 3.72 eV (2.7 across c and 5.2 along c). The plasmon is given for light polarised along c, where the crystal conducts best. That polarisation's ε₁ first rises through zero at 2.00 eV, but with an ε₂ of 19 that is too damped to count as a plasmon. The lowest zero that is sharp, or has little loss, is the plasmon at 12.92 eV.", "Up to 8 eV, the mean ε₂ of the transitions between bands has a local peak of 16 at 3.1 eV. For light polarised along c, the ε₂ of the transitions between bands is already over 1 at 0.3 eV, the lowest energy that is looked at, so no onset is given. A clear window, in which it stays under 1 just above the plasmon, is looked for only where the plasmon lies under 5 eV.", "At 633 nm, depending on the polarisation, it reflects 55% across c and 52% along c, a contrast of 2 points by the unrounded values.", "Between 0.5 and 5 eV, a small sphere of it in water absorbs with its most prominent peak at 2.06 eV, where its cross-section for each volume is 22 μm² per μm³ and ε is −2.1 + 7.7i for the polarisation that absorbs most. By 5 eV that cross-section has risen further, to 45. The sphere's plasmon needs ε₁ near −3.5 and a small ε₂.", "From 4.36 eV to 4.90 eV, ε₁ is negative for one polarisation and positive for another, and that is the widest of several such stretches. But to count as hyperbolic it has to be larger in size than ε₂ in both, and no such range is 0.05 eV wide. Within that stretch it comes nearest at 4.55 eV, where ε is 0.79 + 11i across c and −0.83 + 12i along c."]}, "run_times": {"this_property": ["r²SCAN single point with independent-particle optics (20 atoms, 224 k-points, 112-point k-mesh for the optics, 291 bands, k·p interpolation between the k-points): 3.2 min on 4 vCPUs (Intel Xeon)."]}}